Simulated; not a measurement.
{"formula": "LaMg2Zn4", "space_group": "I4/mmm", "property": "electric field gradients and quadrupole couplings", "method": {"name": "r²SCAN", "program": "dft", "known_error": "In our tests on 74 crystals, 83 quadrupole couplings of various elements lay typically 10% from the measured ones, and within 25% four times in five, though small ones can be far off."}, "notes": ["The gradients are for atoms at rest. Vzz is the tensor's principal value of largest size. A coupling is the size of eQVzz/h, for the isotope's tabulated quadrupole moment Q (Stone, IAEA, INDC(NDS)-0833, 2021)."], "caution": "Some of these results are doubtful; see the notes after them.", "values": {"sites": {"La": {"Vzz_1e21_V_per_m2": 1.83, "asymmetry": 0.0, "Vzz_axis": "along c", "isotope": "139La", "quadrupole_coupling_size_MHz": 9.11, "highest_NQR_line_MHz": 1.95}, "Mg": {"Vzz_1e21_V_per_m2": -0.03}, "Zn": {"Vzz_1e21_V_per_m2": -2.1, "asymmetry": 0.07, "isotope": "67Zn", "quadrupole_coupling_size_MHz": 6.19, "highest_NQR_line_MHz": 1.85}}}, "structure": {"cell": {"a": 6.968, "c": 5.58}, "sites": [["La", "2a", 0, 0, 0], ["Mg", "4d", 0, 0.5, 0.25], ["Zn", "8h", 0.3131, 0.3131, 0]], "relaxed_in": "r²SCAN", "starting_structure": "a calculated one from the Alexandria database"}, "ground_state": {"method": "r²SCAN", "program": "dft", "energy_above_hull_meV_per_atom": 36, "magnetic_order": "none"}, "notes_on_the_results": {"notes": ["At Mg and Zn, a coarser mesh of k-points may change the gradient by up to a quarter, or by 0.04 × 10²¹ V/m² where it is small.", "At Mg the asymmetry comes out as 0.00, and 25Mg's coupling and highest NQR line as 0.152 and 0.046 MHz. Only Vzz is given as a value, and it shows only that the gradient is near zero, since in a metal so small a one may be mostly the k-mesh's noise."]}, "run_times": {"this_property": ["r²SCAN single point with electric field gradients (7 atoms, 2,916 k-points): 11 s on 16 vCPUs (AMD EPYC).", "r²SCAN single point with electric field gradients (7 atoms, 1,372 k-points): 18 s on 4 vCPUs (AMD EPYC).", "Together these used 4.1 vCPU-minutes."]}}